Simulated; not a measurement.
{"material": "amorphous P₀.₉Sc₀.₁O₂.₄ on 4H-SiC", "family": "amorphous insulators on GaN and silicon carbide", "design": {"channel": "4H-SiC", "host": "P", "guest": "Sc", "share": 0.1, "nitrogen": 0}, "what": "one periodic stack of amorphous P₀.₉Sc₀.₁O₂.₄ and 4H-SiC(0001), with two interfaces", "formula": "Sc3C120H24O84P27Si120", "method": "Quenched from the melt with the learned potential PET-MAD, and partly relaxed in r²SCAN with the channel's inner planes held. The barriers use this stack's line-up, HSE06 edges for the channel, and dielectric-dependent PBE0 edges for the vibrating glass. The channel is two mirrored halves, whose backs are capped with hydrogen and face each other across a gap.", "check_against_measurements": {"summary": "Barriers for holes were compared with 18 photoemission values from three groups, mostly of simple oxides on GaN. A change of insulator within one group's values was 0.63 eV off, against 1.03 eV for predicting no change, but among the metal oxides alone it was hardly better than predicting no change. Barriers for electrons failed the same check (1.6 eV off, no better than no change), and oxynitrides, the interface's own dipole and the other properties are unchecked.", "properties": {"barrier for holes": {"bar": "missed, with an error in a change of 0.63 eV, where 0.5 was allowed and predicting no change gives 1.03", "least_change_taken_as_resolved": "0.65 eV"}}, "failed": {"barrier for electrons": "an error in a change of 1.63 eV, against a bar of 0.50 and 1.60 for predicting no change"}}, "known_limit": "Against 12 measured cases on GaN and SiC, ten of this method's conduction edges were within about 0.8 eV, as often high as low. MgO's was about 3 eV too low, and that of an oxide of Al and Ti 1.5 eV too high. So a change in the barrier for electrons between insulators was no better than predicting none.", "caveats": ["By our own rule, a cell is partly crystallised if its cations' strongest Bragg peak is over half a perfect crystal's. Glassy ones have 0.15 to 0.4 of it, and some lie between.", "The hybrid's gaps of these glasses can miss those of real films by about 2 eV either way. Silica's is 9.9 eV against a measured 8.9 (Afanas'ev and Stesmans, 2000), and MgO's barriers on GaN are 2.3 eV for holes and 0.1 for electrons, against a measured 1.2 and 2.8 (Supardan and colleagues, 2019)."], "quench_ps": 13.8, "partly_crystallised": false, "strongest_bragg_peak_of_the_cations": 0.303, "barriers_ev": {"electrons": 5.99, "holes": -0.01}, "r2scan_gap_at_one_k_point_ev": 0.101, "largest_force_left_ev_angstrom": 0.24, "structure_from_learned_potential": {"lattice_angstrom": [[9.228, 5.328, 0.0], [-9.228, 5.328, 0.0], [0.0, 0.0, 49.328]], "sites_fractional": [["Si", 0.0003, 0.4987, 0.5541], ["Si", 0.1691, 0.8342, 0.5547], ["Si", 0.9967, 0.9985, 0.5552], ["Si", 0.1649, 0.3353, 0.5538], ["Si", 0.3337, 0.6619, 0.559], ["Si", 0.3279, 0.1607, 0.5533], ["Si", 0.4997, 0.4981, 0.5553], ["Si", 0.6689, 0.8346, 0.5553], ["Si", 0.496, 0.0019, 0.556], ["Si", 0.6658, 0.3408, 0.5563], ["Si", 0.8343, 0.6733, 0.555], ["Si", 0.8391, 0.1726, 0.5557], ["C", 0.1687, 0.6667, 0.544], ["C", 0.3331, 0.9984, 0.541], ["C", 0.1634, 0.1661, 0.5431], ["C", 0.3345, 0.4998, 0.5431], ["C", 0.4995, 0.8343, 0.5452], ["C", 0.4967, 0.3302, 0.5428], ["C", 0.6652, 0.6665, 0.5423], ["C", 0.8331, 0.0032, 0.5427], ["C", 0.6675, 0.1701, 0.5455], ["C", 0.8343, 0.5042, 0.5435], ["C", 0.003, 0.8356, 0.5425], ["C", 0.9997, 0.3342, 0.5408], ["Si", 0.1675, 0.6667, 0.5049], ["Si", 0.3334, 0.9994, 0.5036], ["Si", 0.1657, 0.1664, 0.5042], ["Si", 0.3338, 0.5005, 0.5046], ["Si", 0.4994, 0.8331, 0.5054], ["Si", 0.4995, 0.3328, 0.5043], ["Si", 0.6661, 0.6665, 0.5043], ["Si", 0.8333, 0.0009, 0.5044], ["Si", 0.6668, 0.1673, 0.5052], ["Si", 0.8334, 0.5009, 0.5046], ["Si", 0.0007, 0.8337, 0.5042], ["Si", 0.9998, 0.3332, 0.5035], ["C", 0.1667, 0.5, 0.4919], ["C", 0.3333, 0.8333, 0.4919], ["C", 0.1667, 1.0, 0.4919], ["C", 0.3333, 0.3333, 0.4919], ["C", 0.5, 0.6667, 0.4919], ["C", 0.5, 0.1667, 0.4919], ["C", 0.6667, 0.5, 0.4919], ["C", 0.8333, 0.8333, 0.4919], ["C", 0.6667, 1.0, 0.4919], ["C", 0.8333, 0.3333, 0.4919], ["C", 0.0, 0.6667, 0.4919], ["C", 0.0, 0.1667, 0.4919], ["Si", 0.1667, 0.5, 0.4535], ["Si", 0.3333, 0.8333, 0.4535], ["Si", 0.1667, 1.0, 0.4535], ["Si", 0.3333, 0.3333, 0.4535], ["Si", 0.5, 0.6667, 0.4535], ["Si", 0.5, 0.1667, 0.4535], ["Si", 0.6667, 0.5, 0.4535], ["Si", 0.8333, 0.8333, 0.4535], ["Si", 0.6667, 1.0, 0.4535], ["Si", 0.8333, 0.3333, 0.4535], ["Si", 0.0, 0.6667, 0.4535], ["Si", 0.0, 0.1667, 0.4535], ["C", 0.1667, 0.6667, 0.4407], ["C", 0.3333, 0.0, 0.4407], ["C", 0.1667, 0.1667, 0.4407], ["C", 0.3333, 0.5, 0.4407], ["C", 0.5, 0.8333, 0.4407], ["C", 0.5, 0.3333, 0.4407], ["C", 0.6667, 0.6667, 0.4407], ["C", 0.8333, 0.0, 0.4407], ["C", 0.6667, 0.1667, 0.4407], ["C", 0.8333, 0.5, 0.4407], ["C", 0.0, 0.8333, 0.4407], ["C", 0.0, 0.3333, 0.4407], ["Si", 0.1667, 0.6667, 0.4024], ["Si", 0.3333, 0.0, 0.4024], ["Si", 0.1667, 0.1667, 0.4024], ["Si", 0.3333, 0.5, 0.4024], ["Si", 0.5, 0.8333, 0.4024], ["Si", 0.5, 0.3333, 0.4024], ["Si", 0.6667, 0.6667, 0.4024], ["Si", 0.8333, 0.0, 0.4024], ["Si", 0.6667, 0.1667, 0.4024], ["Si", 0.8333, 0.5, 0.4024], ["Si", 0.0, 0.8333, 0.4024], ["Si", 0.0, 0.3333, 0.4024], ["C", 1.0, 0.5, 0.3898], ["C", 0.1667, 0.8333, 0.3898], ["C", 0.0, 0.0, 0.3898], ["C", 0.1667, 0.3333, 0.3898], ["C", 0.3333, 0.6667, 0.3898], ["C", 0.3333, 0.1667, 0.3898], ["C", 0.5, 0.5, 0.3898], ["C", 0.6667, 0.8333, 0.3898], ["C", 0.5, 1.0, 0.3898], ["C", 0.6667, 0.3333, 0.3898], ["C", 0.8333, 0.6667, 0.3898], ["C", 0.8333, 0.1667, 0.3898], ["Si", 1.0, 0.5, 0.3514], ["Si", 0.1667, 0.8333, 0.3514], ["Si", 0.0, 0.0, 0.3514], ["Si", 0.1667, 0.3333, 0.3514], ["Si", 0.3333, 0.6667, 0.3514], ["Si", 0.3333, 0.1667, 0.3514], ["Si", 0.5, 0.5, 0.3514], ["Si", 0.6667, 0.8333, 0.3514], ["Si", 0.5, 1.0, 0.3514], ["Si", 0.6667, 0.3333, 0.3514], ["Si", 0.8333, 0.6667, 0.3514], ["Si", 0.8333, 0.1667, 0.3514], ["C", 0.1667, 0.6667, 0.3386], ["C", 0.3333, 0.0, 0.3386], ["C", 0.1667, 0.1667, 0.3386], ["C", 0.3333, 0.5, 0.3386], ["C", 0.5, 0.8333, 0.3386], ["C", 0.5, 0.3333, 0.3386], ["C", 0.6667, 0.6667, 0.3386], ["C", 0.8333, 0.0, 0.3386], ["C", 0.6667, 0.1667, 0.3386], ["C", 0.8333, 0.5, 0.3386], ["C", 0.0, 0.8333, 0.3386], ["C", 0.0, 0.3333, 0.3386], ["H", 0.1667, 0.6667, 0.3169], ["H", 0.3333, 0.0, 0.3169], ["H", 0.1667, 0.1667, 0.3169], ["H", 0.3333, 0.5, 0.3169], ["H", 0.5, 0.8333, 0.3169], ["H", 0.5, 0.3333, 0.3169], ["H", 0.6667, 0.6667, 0.3169], ["H", 0.8333, 0.0, 0.3169], ["H", 0.6667, 0.1667, 0.3169], ["H", 0.8333, 0.5, 0.3169], ["H", 0.0, 0.8333, 0.3169], ["H", 0.0, 0.3333, 0.3169], ["Si", 0.0009, 0.4957, 0.0007], ["Si", 0.1731, 0.8342, 0.0013], ["Si", 0.9988, 0.9948, 0.9992], ["Si", 0.1629, 0.3332, 0.0003], ["Si", 0.3352, 0.6717, 0.0], ["Si", 0.3367, 0.1683, 0.0018], ["Si", 0.5006, 0.4958, 0.0006], ["Si", 0.6664, 0.8338, 1.0], ["Si", 0.5003, 0.999, 0.0017], ["Si", 0.6645, 0.3336, 0.0011], ["Si", 0.8378, 0.6712, 0.9993], ["Si", 0.8391, 0.1702, 0.0005], ["C", 0.1665, 0.6646, 0.0129], ["C", 0.3354, 0.0019, 0.0139], ["C", 0.166, 0.1657, 0.0113], ["C", 0.3343, 0.5016, 0.0109], ["C", 0.5011, 0.8334, 0.0136], ["C", 0.5006, 0.3332, 0.0147], ["C", 0.6674, 0.6657, 0.0117], ["C", 0.8349, 0.0001, 0.0122], ["C", 0.6687, 0.1673, 0.0118], ["C", 0.8343, 0.501, 0.0114], ["C", 0.0044, 0.8334, 0.0126], ["C", 0.0009, 0.3332, 0.0147], ["Si", 0.1665, 0.666, 0.0513], ["Si", 0.3335, 0.0004, 0.0518], ["Si", 0.1659, 0.1662, 0.0508], ["Si", 0.3334, 0.5006, 0.0507], ["Si", 0.5002, 0.8331, 0.0516], ["Si", 0.5002, 0.3334, 0.0521], ["Si", 0.6668, 0.6665, 0.0508], ["Si", 0.8338, 0.0002, 0.0509], ["Si", 0.6671, 0.1668, 0.0511], ["Si", 0.8335, 0.5005, 0.0508], ["Si", 0.0007, 0.8333, 0.0511], ["Si", 0.0002, 0.3332, 0.052], ["C", 0.1667, 0.5, 0.0637], ["C", 0.3333, 0.8333, 0.0637], ["C", 0.1667, 1.0, 0.0637], ["C", 0.3333, 0.3333, 0.0637], ["C", 0.5, 0.6667, 0.0637], ["C", 0.5, 0.1667, 0.0637], ["C", 0.6667, 0.5, 0.0637], ["C", 0.8333, 0.8333, 0.0637], ["C", 0.6667, 1.0, 0.0637], ["C", 0.8333, 0.3333, 0.0637], ["C", 0.0, 0.6667, 0.0637], ["C", 0.0, 0.1667, 0.0637], ["Si", 0.1667, 0.5, 0.1021], ["Si", 0.3333, 0.8333, 0.1021], ["Si", 0.1667, 1.0, 0.1021], ["Si", 0.3333, 0.3333, 0.1021], ["Si", 0.5, 0.6667, 0.1021], ["Si", 0.5, 0.1667, 0.1021], ["Si", 0.6667, 0.5, 0.1021], ["Si", 0.8333, 0.8333, 0.1021], ["Si", 0.6667, 1.0, 0.1021], ["Si", 0.8333, 0.3333, 0.1021], ["Si", 0.0, 0.6667, 0.1021], ["Si", 0.0, 0.1667, 0.1021], ["C", 0.1667, 0.6667, 0.1149], ["C", 0.3333, 0.0, 0.1149], ["C", 0.1667, 0.1667, 0.1149], ["C", 0.3333, 0.5, 0.1149], ["C", 0.5, 0.8333, 0.1149], ["C", 0.5, 0.3333, 0.1149], ["C", 0.6667, 0.6667, 0.1149], ["C", 0.8333, 0.0, 0.1149], ["C", 0.6667, 0.1667, 0.1149], ["C", 0.8333, 0.5, 0.1149], ["C", 0.0, 0.8333, 0.1149], ["C", 0.0, 0.3333, 0.1149], ["Si", 0.1667, 0.6667, 0.1531], ["Si", 0.3333, 0.0, 0.1531], ["Si", 0.1667, 0.1667, 0.1531], ["Si", 0.3333, 0.5, 0.1531], ["Si", 0.5, 0.8333, 0.1531], ["Si", 0.5, 0.3333, 0.1531], ["Si", 0.6667, 0.6667, 0.1531], ["Si", 0.8333, 0.0, 0.1531], ["Si", 0.6667, 0.1667, 0.1531], ["Si", 0.8333, 0.5, 0.1531], ["Si", 0.0, 0.8333, 0.1531], ["Si", 0.0, 0.3333, 0.1531], ["C", 1.0, 0.5, 0.1658], ["C", 0.1667, 0.8333, 0.1658], ["C", 0.0, 0.0, 0.1658], ["C", 0.1667, 0.3333, 0.1658], ["C", 0.3333, 0.6667, 0.1658], ["C", 0.3333, 0.1667, 0.1658], ["C", 0.5, 0.5, 0.1658], ["C", 0.6667, 0.8333, 0.1658], ["C", 0.5, 1.0, 0.1658], ["C", 0.6667, 0.3333, 0.1658], ["C", 0.8333, 0.6667, 0.1658], ["C", 0.8333, 0.1667, 0.1658], ["Si", 1.0, 0.5, 0.2042], ["Si", 0.1667, 0.8333, 0.2042], ["Si", 0.0, 0.0, 0.2042], ["Si", 0.1667, 0.3333, 0.2042], ["Si", 0.3333, 0.6667, 0.2042], ["Si", 0.3333, 0.1667, 0.2042], ["Si", 0.5, 0.5, 0.2042], ["Si", 0.6667, 0.8333, 0.2042], ["Si", 0.5, 1.0, 0.2042], ["Si", 0.6667, 0.3333, 0.2042], ["Si", 0.8333, 0.6667, 0.2042], ["Si", 0.8333, 0.1667, 0.2042], ["C", 0.1667, 0.6667, 0.217], ["C", 0.3333, 0.0, 0.217], ["C", 0.1667, 0.1667, 0.217], ["C", 0.3333, 0.5, 0.217], ["C", 0.5, 0.8333, 0.217], ["C", 0.5, 0.3333, 0.217], ["C", 0.6667, 0.6667, 0.217], ["C", 0.8333, 0.0, 0.217], ["C", 0.6667, 0.1667, 0.217], ["C", 0.8333, 0.5, 0.217], ["C", 0.0, 0.8333, 0.217], ["C", 0.0, 0.3333, 0.217], ["H", 0.1667, 0.6667, 0.2387], ["H", 0.3333, 0.0, 0.2387], ["H", 0.1667, 0.1667, 0.2387], ["H", 0.3333, 0.5, 0.2387], ["H", 0.5, 0.8333, 0.2387], ["H", 0.5, 0.3333, 0.2387], ["H", 0.6667, 0.6667, 0.2387], ["H", 0.8333, 0.0, 0.2387], ["H", 0.6667, 0.1667, 0.2387], ["H", 0.8333, 0.5, 0.2387], ["H", 0.0, 0.8333, 0.2387], ["H", 0.0, 0.3333, 0.2387], ["O", 0.3599, 0.7234, 0.6918], ["Sc", 0.5527, 0.0196, 0.9006], ["P", 0.0106, 0.3437, 0.6008], ["O", 0.6866, 0.4265, 0.8894], ["P", 0.9099, 0.5958, 0.6576], ["O", 0.7288, 0.4277, 0.7632], ["O", 0.6368, 0.332, 0.9676], ["O", 0.8452, 0.4293, 0.6659], ["O", 0.7874, 0.6287, 0.6681], ["O", 0.7721, 0.8245, 0.7233], ["O", 0.6497, 0.9326, 0.9224], ["O", 0.909, 0.5079, 0.719], ["O", 0.3273, 0.2934, 0.7927], ["O", 0.6601, 0.2114, 0.9192], ["O", 0.301, 0.1203, 0.5862], ["O", 0.0954, 0.9581, 0.6576], ["O", 0.6726, 0.5267, 0.6281], ["O", 0.4585, 0.3314, 0.7487], ["P", 0.8274, 0.1221, 0.8524], ["O", 0.0612, 0.4301, 0.7468], ["O", 0.8651, 0.1984, 0.9675], ["O", 0.5276, 0.4237, 0.67], ["O", 0.8304, 0.8399, 0.6312], ["P", 0.0007, 0.3339, 0.9531], ["P", 0.6227, 0.5836, 0.658], ["O", 0.4512, 0.2837, 0.6214], ["O", 0.3574, 0.8652, 0.925], ["P", 0.0151, 0.0713, 0.8441], ["P", 0.7434, 0.2635, 0.6596], ["O", 0.5077, 0.4886, 0.5885], ["O", 0.6153, 0.6722, 0.6856], ["P", 0.5952, 0.2836, 0.9007], ["O", 0.0049, 0.336, 0.9241], ["O", 0.9692, 0.7706, 0.719], ["O", 0.4982, 0.6684, 0.7296], ["O", 0.9673, 0.6343, 0.6304], ["P", 0.6305, 0.6844, 0.7168], ["O", 0.8323, 0.2484, 0.7216], ["P", 0.6487, 0.8048, 0.9354], ["O", 0.8084, 0.8306, 0.9293], ["P", 0.352, 0.3364, 0.6729], ["O", 0.3636, 0.1883, 0.9682], ["O", 0.2084, 0.8422, 0.9683], ["O", 0.4787, 0.9794, 0.9685], ["P", 0.2976, 0.3164, 0.8253], ["O", 0.987, 0.9686, 0.9663], ["Sc", 0.3197, 0.562, 0.6298], ["O", 0.0017, 0.4702, 0.9676], ["P", 0.7253, 0.1365, 0.6997], ["O", 0.9996, 0.4718, 0.5871], ["O", 0.6873, 0.2306, 0.6323], ["P", 0.9144, 0.8512, 0.742], ["O", 0.9721, 0.9754, 0.5884], ["O", 0.168, 0.7028, 0.7247], ["O", 0.3387, 0.706, 0.9667], ["O", 0.2959, 0.4482, 0.7565], ["P", 0.3845, 0.8202, 0.6677], ["O", 0.6983, 0.8391, 0.5883], ["O", 0.3036, 0.9238, 0.6766], ["O", 0.6652, 0.8415, 0.9676], ["O", 0.5524, 0.5281, 0.7759], ["P", 0.9762, 0.4005, 0.7216], ["O", 0.0197, 0.0058, 0.7413], ["P", 0.5679, 0.4097, 0.6084], ["O", 0.464, 0.011, 0.5896], ["O", 0.6397, 0.2125, 0.6863], ["O", 0.2845, 0.3692, 0.6491], ["O", 0.5302, 0.9313, 0.659], ["P", 0.9326, 0.8314, 0.9458], ["O", 0.3349, 0.1748, 0.6721], ["O", 0.1424, 0.3356, 0.587], ["O", 0.8576, 0.7546, 0.7656], ["P", 0.3888, 0.3987, 0.7687], ["O", 0.3712, 0.2604, 0.8424], ["O", 0.8516, 0.0247, 0.8311], ["O", 0.9738, 0.161, 0.8674], ["O", 0.528, 0.6281, 0.6416], ["O", 0.4944, 0.459, 0.9674], ["P", 0.3209, 0.0008, 0.6003], ["O", 0.5338, 0.6575, 0.9301], ["O", 0.1932, 0.8562, 0.5888], ["O", 0.4791, 0.1503, 0.8859], ["P", 0.0285, 0.6709, 0.7128], ["O", 0.3006, 0.4549, 0.8276], ["P", 0.8346, 0.839, 0.602], ["O", 0.1177, 0.1866, 0.8239], ["O", 0.0294, 0.6715, 0.6803], ["O", 0.0368, 0.9581, 0.8549], ["O", 0.1366, 0.333, 0.9674], ["O", 0.8507, 0.2651, 0.8391], ["Sc", 0.2709, 0.5536, 0.7205], ["O", 0.8368, 0.7055, 0.5877], ["O", 0.6911, 0.0508, 0.8682], ["O", 0.3173, 0.3751, 0.6998], ["P", 0.2491, 0.0127, 0.661], ["O", 0.9529, 0.4529, 0.8023], ["O", 0.4891, 0.3154, 0.9254], ["P", 0.8432, 0.3042, 0.8071], ["O", 0.29, 0.7165, 0.6446], ["O", 0.6584, 0.5562, 0.7269], ["P", 0.4974, 0.3249, 0.9553], ["O", 0.666, 0.376, 0.5887], ["O", 0.3234, 0.0111, 0.6306], ["P", 0.3435, 0.8462, 0.9544], ["O", 0.0748, 0.4288, 0.6975], ["O", 0.0446, 0.3735, 0.6296], ["O", 0.3335, 0.6417, 0.5909], ["O", 0.0453, 0.8332, 0.9295], ["O", 0.647, 0.9934, 0.7112], ["O", 0.8508, 0.6947, 0.9663], ["P", 0.6233, 0.4661, 0.7544], ["O", 0.8234, 0.1819, 0.6723], ["O", 0.7317, 0.1775, 0.7932], ["O", 0.8727, 0.2019, 0.5894]]}, "structure_after_r2scan": {"lattice_angstrom": [[9.228, 5.328, 0.0], [-9.228, 5.328, 0.0], [0.0, 0.0, 49.328]], "sites_fractional": [["Si", 0.0008, 0.4978, 0.5547], ["Si", 0.169, 0.8337, 0.5547], ["Si", 0.9975, 0.9984, 0.5549], ["Si", 0.1643, 0.3346, 0.5544], ["Si", 0.3356, 0.6619, 0.5587], ["Si", 0.3282, 0.1611, 0.5534], ["Si", 0.5012, 0.4972, 0.556], ["Si", 0.6697, 0.8341, 0.5557], ["Si", 0.4958, 0.0018, 0.5562], ["Si", 0.6675, 0.3399, 0.5562], ["Si", 0.8352, 0.6726, 0.555], ["Si", 0.8384, 0.1714, 0.5556], ["C", 0.169, 0.6661, 0.5441], ["C", 0.3332, 0.9984, 0.5409], ["C", 0.1639, 0.1666, 0.543], ["C", 0.335, 0.4983, 0.5433], ["C", 0.5007, 0.8349, 0.5452], ["C", 0.4978, 0.3299, 0.5428], ["C", 0.6655, 0.6659, 0.5425], ["C", 0.8332, 0.0025, 0.5426], ["C", 0.6673, 0.1692, 0.5452], ["C", 0.8356, 0.5039, 0.5434], ["C", 0.0033, 0.8351, 0.5422], ["C", 0.9998, 0.3339, 0.5408], ["Si", 0.1673, 0.6664, 0.5052], ["Si", 0.3334, 0.9993, 0.5037], ["Si", 0.1657, 0.1666, 0.5044], ["Si", 0.3339, 0.4999, 0.505], ["Si", 0.4998, 0.8334, 0.5056], ["Si", 0.4995, 0.3327, 0.5045], ["Si", 0.666, 0.6663, 0.5046], ["Si", 0.8333, 0.0007, 0.5045], ["Si", 0.6666, 0.167, 0.5053], ["Si", 0.8339, 0.501, 0.5048], ["Si", 0.0007, 0.8335, 0.5043], ["Si", 0.9999, 0.3332, 0.5038], ["C", 0.1667, 0.5, 0.4919], ["C", 0.3333, 0.8333, 0.4919], ["C", 0.1667, 1.0, 0.4919], ["C", 0.3333, 0.3333, 0.4919], ["C", 0.5, 0.6667, 0.4919], ["C", 0.5, 0.1667, 0.4919], ["C", 0.6667, 0.5, 0.4919], ["C", 0.8333, 0.8333, 0.4919], ["C", 0.6667, 1.0, 0.4919], ["C", 0.8333, 0.3333, 0.4919], ["C", 0.0, 0.6667, 0.4919], ["C", 0.0, 0.1667, 0.4919], ["Si", 0.1667, 0.5, 0.4535], ["Si", 0.3333, 0.8333, 0.4535], ["Si", 0.1667, 1.0, 0.4535], ["Si", 0.3333, 0.3333, 0.4535], ["Si", 0.5, 0.6667, 0.4535], ["Si", 0.5, 0.1667, 0.4535], ["Si", 0.6667, 0.5, 0.4535], ["Si", 0.8333, 0.8333, 0.4535], ["Si", 0.6667, 1.0, 0.4535], ["Si", 0.8333, 0.3333, 0.4535], ["Si", 0.0, 0.6667, 0.4535], ["Si", 0.0, 0.1667, 0.4535], ["C", 0.1667, 0.6667, 0.4407], ["C", 0.3333, 0.0, 0.4407], ["C", 0.1667, 0.1667, 0.4407], ["C", 0.3333, 0.5, 0.4407], ["C", 0.5, 0.8333, 0.4407], ["C", 0.5, 0.3333, 0.4407], ["C", 0.6667, 0.6667, 0.4407], ["C", 0.8333, 0.0, 0.4407], ["C", 0.6667, 0.1667, 0.4407], ["C", 0.8333, 0.5, 0.4407], ["C", 0.0, 0.8333, 0.4407], ["C", 0.0, 0.3333, 0.4407], ["Si", 0.1667, 0.6667, 0.4024], ["Si", 0.3333, 0.0, 0.4024], ["Si", 0.1667, 0.1667, 0.4024], ["Si", 0.3333, 0.5, 0.4024], ["Si", 0.5, 0.8333, 0.4024], ["Si", 0.5, 0.3333, 0.4024], ["Si", 0.6667, 0.6667, 0.4024], ["Si", 0.8333, 0.0, 0.4024], ["Si", 0.6667, 0.1667, 0.4024], ["Si", 0.8333, 0.5, 0.4024], ["Si", 0.0, 0.8333, 0.4024], ["Si", 0.0, 0.3333, 0.4024], ["C", 1.0, 0.5, 0.3898], ["C", 0.1667, 0.8333, 0.3898], ["C", 0.0, 0.0, 0.3898], ["C", 0.1667, 0.3333, 0.3898], ["C", 0.3333, 0.6667, 0.3898], ["C", 0.3333, 0.1667, 0.3898], ["C", 0.5, 0.5, 0.3898], ["C", 0.6667, 0.8333, 0.3898], ["C", 0.5, 1.0, 0.3898], ["C", 0.6667, 0.3333, 0.3898], ["C", 0.8333, 0.6667, 0.3898], ["C", 0.8333, 0.1667, 0.3898], ["Si", 1.0, 0.5, 0.3514], ["Si", 0.1667, 0.8333, 0.3514], ["Si", 0.0, 0.0, 0.3514], ["Si", 0.1667, 0.3333, 0.3514], ["Si", 0.3333, 0.6667, 0.3514], ["Si", 0.3333, 0.1667, 0.3514], ["Si", 0.5, 0.5, 0.3514], ["Si", 0.6667, 0.8333, 0.3514], ["Si", 0.5, 1.0, 0.3514], ["Si", 0.6667, 0.3333, 0.3514], ["Si", 0.8333, 0.6667, 0.3514], ["Si", 0.8333, 0.1667, 0.3514], ["C", 0.1667, 0.6667, 0.3386], ["C", 0.3333, 0.0, 0.3386], ["C", 0.1667, 0.1667, 0.3386], ["C", 0.3333, 0.5, 0.3386], ["C", 0.5, 0.8333, 0.3386], ["C", 0.5, 0.3333, 0.3386], ["C", 0.6667, 0.6667, 0.3386], ["C", 0.8333, 0.0, 0.3386], ["C", 0.6667, 0.1667, 0.3386], ["C", 0.8333, 0.5, 0.3386], ["C", 0.0, 0.8333, 0.3386], ["C", 0.0, 0.3333, 0.3386], ["H", 0.1667, 0.6667, 0.3169], ["H", 0.3333, 0.0, 0.3169], ["H", 0.1667, 0.1667, 0.3169], ["H", 0.3333, 0.5, 0.3169], ["H", 0.5, 0.8333, 0.3169], ["H", 0.5, 0.3333, 0.3169], ["H", 0.6667, 0.6667, 0.3169], ["H", 0.8333, 0.0, 0.3169], ["H", 0.6667, 0.1667, 0.3169], ["H", 0.8333, 0.5, 0.3169], ["H", 0.0, 0.8333, 0.3169], ["H", 0.0, 0.3333, 0.3169], ["Si", 0.0, 0.4957, 0.0003], ["Si", 0.1711, 0.8337, 0.0012], ["Si", 0.9986, 0.9956, 0.9992], ["Si", 0.162, 0.333, 0.9999], ["Si", 0.3341, 0.6714, 0.9998], ["Si", 0.3357, 0.168, 0.0014], ["Si", 0.4993, 0.4955, 0.0003], ["Si", 0.6657, 0.8348, 0.9996], ["Si", 0.4986, 0.9984, 0.0012], ["Si", 0.6635, 0.3335, 0.0005], ["Si", 0.8367, 0.6719, 0.9988], ["Si", 0.8379, 0.1697, 0.0002], ["C", 0.1654, 0.6643, 0.0129], ["C", 0.3343, 0.0018, 0.0138], ["C", 0.1657, 0.1661, 0.0113], ["C", 0.3334, 0.5014, 0.0108], ["C", 0.5004, 0.8334, 0.0134], ["C", 0.4999, 0.3331, 0.0146], ["C", 0.6663, 0.6661, 0.0115], ["C", 0.8344, 0.0003, 0.0121], ["C", 0.6674, 0.167, 0.0115], ["C", 0.8335, 0.5014, 0.011], ["C", 0.0032, 0.8333, 0.0127], ["C", 0.9999, 0.333, 0.0146], ["Si", 0.1662, 0.6658, 0.0512], ["Si", 0.3334, 0.0004, 0.0516], ["Si", 0.1658, 0.1662, 0.0506], ["Si", 0.3332, 0.5006, 0.0505], ["Si", 0.5, 0.8331, 0.0513], ["Si", 0.5001, 0.3333, 0.0519], ["Si", 0.6665, 0.6663, 0.0505], ["Si", 0.8337, 0.0003, 0.0507], ["Si", 0.6667, 0.1665, 0.0508], ["Si", 0.8333, 0.5006, 0.0505], ["Si", 0.0005, 0.8332, 0.051], ["Si", 0.0, 0.3331, 0.0517], ["C", 0.1667, 0.5, 0.0637], ["C", 0.3333, 0.8333, 0.0637], ["C", 0.1667, 1.0, 0.0637], ["C", 0.3333, 0.3333, 0.0637], ["C", 0.5, 0.6667, 0.0637], ["C", 0.5, 0.1667, 0.0637], ["C", 0.6667, 0.5, 0.0637], ["C", 0.8333, 0.8333, 0.0637], ["C", 0.6667, 1.0, 0.0637], ["C", 0.8333, 0.3333, 0.0637], ["C", 0.0, 0.6667, 0.0637], ["C", 0.0, 0.1667, 0.0637], ["Si", 0.1667, 0.5, 0.1021], ["Si", 0.3333, 0.8333, 0.1021], ["Si", 0.1667, 1.0, 0.1021], ["Si", 0.3333, 0.3333, 0.1021], ["Si", 0.5, 0.6667, 0.1021], ["Si", 0.5, 0.1667, 0.1021], ["Si", 0.6667, 0.5, 0.1021], ["Si", 0.8333, 0.8333, 0.1021], ["Si", 0.6667, 1.0, 0.1021], ["Si", 0.8333, 0.3333, 0.1021], ["Si", 0.0, 0.6667, 0.1021], ["Si", 0.0, 0.1667, 0.1021], ["C", 0.1667, 0.6667, 0.1149], ["C", 0.3333, 0.0, 0.1149], ["C", 0.1667, 0.1667, 0.1149], ["C", 0.3333, 0.5, 0.1149], ["C", 0.5, 0.8333, 0.1149], ["C", 0.5, 0.3333, 0.1149], ["C", 0.6667, 0.6667, 0.1149], ["C", 0.8333, 0.0, 0.1149], ["C", 0.6667, 0.1667, 0.1149], ["C", 0.8333, 0.5, 0.1149], ["C", 0.0, 0.8333, 0.1149], ["C", 0.0, 0.3333, 0.1149], ["Si", 0.1667, 0.6667, 0.1531], ["Si", 0.3333, 0.0, 0.1531], ["Si", 0.1667, 0.1667, 0.1531], ["Si", 0.3333, 0.5, 0.1531], ["Si", 0.5, 0.8333, 0.1531], ["Si", 0.5, 0.3333, 0.1531], ["Si", 0.6667, 0.6667, 0.1531], ["Si", 0.8333, 0.0, 0.1531], ["Si", 0.6667, 0.1667, 0.1531], ["Si", 0.8333, 0.5, 0.1531], ["Si", 0.0, 0.8333, 0.1531], ["Si", 0.0, 0.3333, 0.1531], ["C", 1.0, 0.5, 0.1658], ["C", 0.1667, 0.8333, 0.1658], ["C", 0.0, 0.0, 0.1658], ["C", 0.1667, 0.3333, 0.1658], ["C", 0.3333, 0.6667, 0.1658], ["C", 0.3333, 0.1667, 0.1658], ["C", 0.5, 0.5, 0.1658], ["C", 0.6667, 0.8333, 0.1658], ["C", 0.5, 1.0, 0.1658], ["C", 0.6667, 0.3333, 0.1658], ["C", 0.8333, 0.6667, 0.1658], ["C", 0.8333, 0.1667, 0.1658], ["Si", 1.0, 0.5, 0.2042], ["Si", 0.1667, 0.8333, 0.2042], ["Si", 0.0, 0.0, 0.2042], ["Si", 0.1667, 0.3333, 0.2042], ["Si", 0.3333, 0.6667, 0.2042], ["Si", 0.3333, 0.1667, 0.2042], ["Si", 0.5, 0.5, 0.2042], ["Si", 0.6667, 0.8333, 0.2042], ["Si", 0.5, 1.0, 0.2042], ["Si", 0.6667, 0.3333, 0.2042], ["Si", 0.8333, 0.6667, 0.2042], ["Si", 0.8333, 0.1667, 0.2042], ["C", 0.1667, 0.6667, 0.217], ["C", 0.3333, 0.0, 0.217], ["C", 0.1667, 0.1667, 0.217], ["C", 0.3333, 0.5, 0.217], ["C", 0.5, 0.8333, 0.217], ["C", 0.5, 0.3333, 0.217], ["C", 0.6667, 0.6667, 0.217], ["C", 0.8333, 0.0, 0.217], ["C", 0.6667, 0.1667, 0.217], ["C", 0.8333, 0.5, 0.217], ["C", 0.0, 0.8333, 0.217], ["C", 0.0, 0.3333, 0.217], ["H", 0.1667, 0.6667, 0.2387], ["H", 0.3333, 0.0, 0.2387], ["H", 0.1667, 0.1667, 0.2387], ["H", 0.3333, 0.5, 0.2387], ["H", 0.5, 0.8333, 0.2387], ["H", 0.5, 0.3333, 0.2387], ["H", 0.6667, 0.6667, 0.2387], ["H", 0.8333, 0.0, 0.2387], ["H", 0.6667, 0.1667, 0.2387], ["H", 0.8333, 0.5, 0.2387], ["H", 0.0, 0.8333, 0.2387], ["H", 0.0, 0.3333, 0.2387], ["O", 0.3567, 0.7159, 0.6875], ["Sc", 0.5347, 0.0086, 0.8984], ["P", 0.0051, 0.3382, 0.6016], ["O", 0.6861, 0.4212, 0.8886], ["P", 0.9187, 0.5986, 0.6635], ["O", 0.6792, 0.3809, 0.7598], ["O", 0.6348, 0.3321, 0.9672], ["O", 0.8515, 0.4353, 0.673], ["O", 0.791, 0.6328, 0.6696], ["O", 0.786, 0.8031, 0.7226], ["O", 0.6389, 0.9289, 0.9217], ["O", 0.9182, 0.5184, 0.7284], ["O", 0.2982, 0.2999, 0.7923], ["O", 0.6485, 0.1998, 0.918], ["O", 0.2982, 0.12, 0.586], ["O", 0.0944, 0.9533, 0.6606], ["O", 0.6834, 0.525, 0.6284], ["O", 0.4196, 0.3209, 0.7474], ["P", 0.798, 0.1079, 0.8491], ["O", 0.9944, 0.4003, 0.7654], ["O", 0.864, 0.1979, 0.9672], ["O", 0.5302, 0.4252, 0.669], ["O", 0.8402, 0.8432, 0.6312], ["P", 0.9993, 0.3334, 0.9528], ["P", 0.631, 0.5875, 0.6587], ["O", 0.4602, 0.2786, 0.6209], ["O", 0.3471, 0.8591, 0.9248], ["P", 0.977, 0.0544, 0.8365], ["P", 0.751, 0.269, 0.6655], ["O", 0.5154, 0.4869, 0.5889], ["O", 0.6117, 0.6706, 0.6855], ["P", 0.5911, 0.2784, 0.8995], ["O", 0.0003, 0.3339, 0.9237], ["O", 0.0118, 0.7902, 0.7301], ["O", 0.5086, 0.6801, 0.7298], ["O", 0.9861, 0.6355, 0.637], ["P", 0.6325, 0.6778, 0.7168], ["O", 0.8108, 0.2508, 0.7291], ["P", 0.6481, 0.8083, 0.9351], ["O", 0.8115, 0.8427, 0.9292], ["P", 0.3553, 0.3439, 0.6713], ["O", 0.3618, 0.1869, 0.9679], ["O", 0.2031, 0.8393, 0.9682], ["O", 0.4734, 0.9771, 0.968], ["P", 0.2333, 0.3206, 0.822], ["O", 0.9903, 0.9718, 0.9662], ["Sc", 0.3448, 0.5831, 0.6297], ["O", 0.0014, 0.4703, 0.9673], ["P", 0.7229, 0.1414, 0.7061], ["O", 0.9988, 0.469, 0.5875], ["O", 0.7052, 0.2445, 0.6375], ["P", 0.8949, 0.8188, 0.749], ["O", 0.9743, 0.976, 0.5881], ["O", 0.1867, 0.696, 0.7274], ["O", 0.3355, 0.7046, 0.9665], ["O", 0.2801, 0.4593, 0.755], ["P", 0.3979, 0.8326, 0.6661], ["O", 0.7011, 0.838, 0.5885], ["O", 0.3153, 0.9319, 0.6763], ["O", 0.6653, 0.8486, 0.9673], ["O", 0.5316, 0.5174, 0.7742], ["P", 0.9602, 0.3924, 0.7368], ["O", 0.9751, 0.9702, 0.7568], ["P", 0.5782, 0.4083, 0.6091], ["O", 0.4623, 0.0123, 0.5896], ["O", 0.637, 0.2131, 0.6904], ["O", 0.2967, 0.3813, 0.6466], ["O", 0.5473, 0.9427, 0.6601], ["P", 0.9327, 0.8362, 0.9454], ["O", 0.3322, 0.1803, 0.671], ["O", 0.1381, 0.3326, 0.5875], ["O", 0.8103, 0.6889, 0.7657], ["P", 0.3637, 0.399, 0.7677], ["O", 0.2972, 0.2778, 0.8439], ["O", 0.8092, 0.0086, 0.8266], ["O", 0.9435, 0.1344, 0.8628], ["O", 0.549, 0.6394, 0.6404], ["O", 0.4899, 0.4568, 0.9672], ["P", 0.3186, 0.0013, 0.6005], ["O", 0.5409, 0.657, 0.9308], ["O", 0.1927, 0.8563, 0.5885], ["O", 0.4702, 0.1492, 0.8845], ["P", 0.0413, 0.6724, 0.7202], ["O", 0.2253, 0.4536, 0.8204], ["P", 0.8387, 0.8398, 0.6021], ["O", 0.0665, 0.179, 0.8164], ["O", 0.0261, 0.6774, 0.6877], ["O", 0.0089, 0.9422, 0.8433], ["O", 0.1353, 0.3325, 0.967], ["O", 0.8259, 0.2561, 0.8382], ["Sc", 0.2855, 0.5666, 0.7184], ["O", 0.8408, 0.7061, 0.5877], ["O", 0.6652, 0.0368, 0.8662], ["O", 0.3177, 0.3879, 0.6973], ["P", 0.2495, 0.0145, 0.662], ["O", 0.8663, 0.4683, 0.8103], ["O", 0.487, 0.3162, 0.925], ["P", 0.8122, 0.315, 0.8077], ["O", 0.3134, 0.7427, 0.6407], ["O", 0.632, 0.5318, 0.7248], ["P", 0.4947, 0.3242, 0.9548], ["O", 0.6733, 0.3739, 0.5886], ["O", 0.3128, 0.0092, 0.6304], ["P", 0.3381, 0.8435, 0.9543], ["O", 0.0705, 0.4101, 0.7154], ["O", 0.0284, 0.3571, 0.6306], ["O", 0.3414, 0.6426, 0.5904], ["O", 0.0431, 0.8358, 0.9287], ["O", 0.6445, 0.993, 0.7151], ["O", 0.8497, 0.6987, 0.9658], ["P", 0.5921, 0.4444, 0.7528], ["O", 0.8301, 0.1908, 0.6795], ["O", 0.7308, 0.1882, 0.7909], ["O", 0.8685, 0.1987, 0.5889]]}, "definitions": "The barrier for holes is the channel's valence edge less the insulator's, and that for electrons is the insulator's conduction edge less the channel's. By our own rule, the glass's valence edge passes over one filled level for every 20 anions, which in oxides usually puts it 0.2 to 0.7 eV under the highest, and with nitrogen can put it further. Its conduction edge passes over up to as many empty levels that are spread over fewer than ten atoms.", "run_times": ["r²SCAN and HSE06 on the channel's crystal (8 atoms): 8 s on 16 vCPUs (Intel Xeon).", "melt, quench and vibrations of the glass with PET-MAD, 6 runs (109 atoms): 1,900 to 3,343 s each on 4 vCPUs (AMD EPYC).", "r²SCAN relaxation of the glass in the DFT code, 5 runs (109 atoms): 352 to 1,828 s each on 16 vCPUs (AMD EPYC, Intel Xeon).", "levels of the glass in the DFT code, once with HSE06 and twice with dielectric-dependent PBE0, 5 runs (109 atoms): 217 to 313 s each on 16 vCPUs (AMD EPYC).", "r²SCAN relaxation of the glass in the DFT code, with no result: 1,020 s on 16 vCPUs (AMD EPYC).", "melt and quench of the insulator on the channel with PET-MAD, 10 runs (282 atoms): 973 to 2,030 s each on 16 vCPUs (AMD EPYC, Intel Xeon).", "r²SCAN relaxation of the stack in the DFT code, 10 runs (378 atoms): 335 to 942 s each on 16 vCPUs (AMD EPYC, Intel Xeon)."]}